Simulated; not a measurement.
{"formula": "RbKEu2As2", "space_group": "P4mm", "property": "effective masses", "method": {"name": "r²SCAN+rVV10 without spin–orbit coupling or phonons, as the bare bands' conductivity masses, averaged over each edge's carriers at 300 K", "program": "The DFT code and BoltzTraP2 26.3.1", "known_error": "We have no test on magnets or on bands as narrow as its holes', whose masses depend strongly on the functional, and whose real carriers often hop as small polarons."}, "notes": ["A carrier's mass is the harmonic mean over directions.", "The distance to the next band is the least at one k-point, among the states within 0.1 eV of the edge.", "A density-of-states mass is that of one band with both spins which would hold as many carriers.", "Spin–orbit coupling on its heavy atoms can change the masses markedly.", "The moments are held in their order, which a real crystal may have lost at 300 K. Another order, even of nearly the same energy, can halve or double a heavy mass.", "Values are capped at 50 mₑ. A heavier mass is only rough, and the interpolation's noise can make it far too light.", "r²SCAN+rVV10 puts europium's filled 4f states too high, so the holes here may be theirs where a real crystal's aren't.", "Coordinates of k are in the reciprocal axes of the conventional cell.", "The remaining notes are on the crystal's structure and ground state.", "r²SCAN can make the volume of a compound of divalent Eu 5% too small.", "r²SCAN puts europium's filled 4f states too high, so the real gap may be much wider than r²SCAN's.", "r²SCAN+rVV10 can choose the wrong magnetic order, or give one to a crystal that really has none."], "caution": "Some of these results are doubtful; see the notes after them.", "values": {"electron_mass_mₑ": 0.8, "electron_masses_by_direction_mₑ": {"in the ab plane": 0.89, "along c": 0.66}, "electron_density_of_states_mass_mₑ": 0.48, "effective_density_of_conduction_states_at_300_K_per_cm3": 8.3e+18, "conduction_bottom_at": "M", "distance_to_the_next_conduction_band_of_its_spin_eV": 0.19, "distance_to_the_conduction_bottom_of_the_other_spin_eV": 0.12, "hole_mass_mₑ": 34, "hole_masses_by_direction_mₑ": {"in the ab plane": 24, "along c": "over 50"}, "hole_density_of_states_mass_mₑ": 33, "effective_density_of_valence_states_at_300_K_per_cm3": 4.7e+21, "valence_top_at": "near k = (0.29, 0.29, 0.06)", "distance_to_the_next_valence_band_of_its_spin_eV": 0.0, "distance_to_the_valence_top_of_the_other_spin_eV": 1.28}, "structure": {"cell": {"a": 5.223, "c": 7.923}, "sites": [["Rb", "1a", 0, 0, 0], ["K", "1b", 0.5, 0.5, 0.2403], ["Eu", "2c", 0.5, 0, 0.6219], ["As", "1a", 0, 0, 0.4269], ["As", "1b", 0.5, 0.5, 0.8207]], "relaxed_in": "r²SCAN+rVV10", "starting_structure": "a calculated one from the Open Quantum Materials Database"}, "ground_state": {"method": "r²SCAN+rVV10", "program": "dft", "energy_above_hull_meV_per_atom": 71, "magnetic_order": "ferromagnetic"}, "notes_on_the_results": {"notes": ["The valence band comes within 0.02 eV of its top at M too.", "Holes, whose edge lies at a point near k = (0.29, 0.29, 0.06): 23.6 mₑ in the ab plane and 330 along c, with a harmonic mean of 34.1. Their band comes within 0.02 eV of that edge at M, where the gap counts as direct. Their density-of-states mass, that of one band with both spins which would hold as many carriers as all their valleys do, is 32.8 mₑ. At the edge's own wavevector, the next band of its spin lies 0.03 eV lower. Among the states within 0.1 eV of the edge, that vertical distance falls to zero. The other spin's edge lies about 1.28 eV lower.", "HSE06 puts the conduction bottom at Γ, so the electrons' masses may differ from these.", "HSE06 puts the valence top at M, so the holes' masses may differ from these.", "The gap of these bands, 0.12 eV, is well under HSE06's, 1.25, so their edges may be other states than the real ones, or have other shapes.", "A check of the slopes at some points suggests that the interpolation makes the holes about 9% too heavy."]}, "run_times": {"this_property": ["r²SCAN+rVV10 single point with band energies, 5 runs (6 atoms, 200 k-points, spin-polarised): from 21 s (bands at 191 k-points) to 73 s (bands at 320 k-points) on 16 vCPUs (Intel Xeon), summing to 3.2 min.", "r²SCAN+rVV10 single point with band energies, 2 runs (6 atoms, 200 k-points, spin-polarised): 28 s (bands at 3 k-points) and 29 s (bands at 1 k-point) on 4 vCPUs (Intel Xeon).", "BoltzTraP2, band interpolation and Boltzmann transport (6 atoms, 17 bands, 285 irreducible k-points): 18 s on 4 vCPUs (AMD EPYC).", "Together these used 56 vCPU-minutes."]}}